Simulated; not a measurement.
{"formula": "C32H28N6NiO4", "space_group": "P-1", "property": "orbital make-up of the electronic states", "method": {"name": "r²SCAN+rVV10, with Löwdin's projections of the states", "program": "our DFT code", "known_error": "In our tests on 61 crystals, our DFT code and VASP agreed within 0.05 eV on a centre and 1 point on a share nine times in ten, but another choice of orbitals often changes a share by 10 to 60% of itself, and typically moves a centre by 0.1 eV, or by 0.3 for an early metal's d and 0.7 for a metal's p."}, "notes": ["Our DFT code projects the states on free atoms' orbitals, made orthogonal by Löwdin's method, and our own script averages over energy, so counts and shares are approximate.", "A shell's centre is the mean energy of the middle 80% of its filled states, over all its element's atoms, and its marks are the means around their 10% and 90% points. Its count includes its share of the bonds, so a formally empty shell has one too.", "Energies are from the valence-band top, and states are counted down to −12 eV. A shell may have gaps between its marks, so its centre is a mean and needn't be a level. Weight in a distant band can pull a mark far out, and the centre too.", "The shares of the highest filled and the lowest empty state are means over any states that are degenerate with them. Those within 0.3 eV can differ, since a flatter band nearby can outweigh that state.", "The rest of the states lies in shells that aren't named, such as most elements' outer s, or in no orbital, as between the atoms. Most metals' empty p shells aren't projected on, so their neighbours' counts and shares take in part of that weight.", "The remaining notes are on the crystal's structure and ground state.", "Without a U, the gap in r²SCAN+rVV10 of a compound with moments on an open d shell can be several times too narrow.", "r²SCAN+rVV10 can choose the wrong magnetic order, or give one to a crystal that really has none."], "caution": "Some of these results are doubtful; see the notes after them.", "values": {"filled_shells": {"N 2p": {"electrons_per_atom": 3.1, "centre_eV": -5.82, "lower_mark_eV": -9.7, "upper_mark_eV": -1.9}, "H 1s": {"electrons_per_atom": 0.7, "centre_eV": -6.44, "lower_mark_eV": -10.4, "upper_mark_eV": -3.8}, "Ni 3d": {"electrons_per_atom": 8.3, "centre_eV": -1.98, "lower_mark_eV": -4.6, "upper_mark_eV": -0.9}, "C 2p": {"electrons_per_atom": 2.8, "centre_eV": -5.47, "lower_mark_eV": -10.2, "upper_mark_eV": -1.7}, "O 2p": {"electrons_per_atom": 4.5, "centre_eV": -4.83, "lower_mark_eV": -9.3, "upper_mark_eV": -1.5}}, "shares_within_0.3_eV_of_the_valence_band_top_percent": {"Ni 3d": 31, "O 2p": 29, "N 2p": 23, "C 2p": 3, "the rest": 13}, "shares_within_0.3_eV_of_the_conduction_band_bottom_percent": {"N 2p": 39, "O 2p": 38, "Ni 3d": 18, "C 2p": 2, "the rest": 3}, "shares_of_the_highest_filled_state_percent": {"Ni 3d": 30, "O 2p": 30, "N 2p": 23, "C 2p": 3, "the rest": 13}, "shares_of_the_lowest_empty_state_percent": {"Ni 3d": 83, "O 2p": 13, "N 2p": 1, "C 2p": 1, "the rest": 3}, "other_spins_edge_below_the_valence_band_top_eV": 0.52, "other_spins_edge_above_the_conduction_band_bottom_eV": 0.1, "top_and_bottom_have_opposite_spins": true}, "structure": {"cell": {"a": 6.077, "b": 7.167, "c": 15.834, "alpha": 99.79, "beta": 99.19, "gamma": 94.06}, "sites": [["N", "2i", 0.1658, 0.2155, 0.0946], ["N", "2i", 0.1751, 0.7553, 0.0798], ["N", "2i", 0.4535, 0.4308, 0.1463], ["H", "2i", 0.0263, 0.9137, 0.5733], ["H", "2i", 0.0967, 0.6595, 0.3003], ["H", "2i", 0.1575, 0.3789, 0.5277], ["H", "2i", 0.2371, 0.234, 0.3477], ["H", "2i", 0.2003, 0.8389, 0.4507], ["H", "2i", 0.2357, 0.4212, 0.7947], ["H", "2i", 0.2684, 0.8636, 0.8812], ["H", "2i", 0.2636, 0.5634, 0.6768], ["H", "2i", 0.2708, 0.5015, 0.9085], ["H", "2i", 0.3998, 0.2865, 0.0147], ["H", "2i", 0.4134, 0.036, 0.6482], ["H", "2i", 0.4049, 0.302, 0.8657], ["H", "2i", 0.4283, 0.178, 0.4628], ["H", "2i", 0.4669, 0.9928, 0.1981], ["Ni", "1a", 0, 0, 0], ["C", "2i", 0.0018, 0.199, 0.2282], ["C", "2i", 0.0675, 0.183, 0.3154], ["C", "2i", 0.081, 0.9007, 0.6405], ["C", "2i", 0.1614, 0.2816, 0.1815], ["C", "2i", 0.2158, 0.8724, 0.8134], ["C", "2i", 0.2591, 0.6498, 0.3383], ["C", "2i", 0.298, 0.9694, 0.6823], ["C", "2i", 0.3182, 0.7513, 0.4228], ["C", "2i", 0.3204, 0.3687, 0.5653], ["C", "2i", 0.3403, 0.4197, 0.2142], ["C", "2i", 0.3425, 0.3085, 0.0763], ["C", "2i", 0.3532, 0.44, 0.8556], ["C", "2i", 0.3644, 0.9542, 0.7688], ["C", "2i", 0.3793, 0.4719, 0.6497], ["C", "2i", 0.4093, 0.5357, 0.3013], ["C", "2i", 0.4718, 0.2575, 0.5288], ["O", "2i", 0.0105, 0.1841, 0.9115], ["O", "2i", 0.267, 0.8326, 0.0262]], "relaxed_in": "r²SCAN+rVV10", "starting_structure": "a measured one from the Crystallography Open Database"}, "ground_state": {"method": "r²SCAN+rVV10", "program": "our DFT code", "energy_above_hull_meV_per_atom": 264, "magnetic_order": "ferromagnetic", "kind_of_order_is_decided_in_this_method": false}, "notes_on_the_results": {"notes": ["What a shell has below the lowest energy that is counted, as in the 2s bands of N, O and F, is left out, so its count can be short. That limit may run through a band here, so the marks and centres of H 1s and C 2p may depend on it.", "The remaining notes are on the crystal's structure and ground state.", "The magnetic order is undecided, since the lowest states are too close to rank with confidence."]}, "run_times": {"this_property": ["Our DFT code, r²SCAN+rVV10 single point with density of states (71 atoms, 60 k-points, 320-point k-mesh for the density of states, spin-polarised): 4.7 min on 16 vCPUs (AMD EPYC)."]}}